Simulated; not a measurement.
{"formula": "C14H12N2O4SZn", "space_group": "P-1", "property": "spin–orbit splittings at the band edges", "method": {"name": "r²SCAN with spin–orbit coupling", "program": "dft", "known_error": "In our tests on 11 semiconductors with no atom heavier than tellurium, r²SCAN's split-off energies were typically 5% under the measured ones (in Carrier and Wei, arXiv:cond-mat/0403409), while its gaps are usually too narrow, and its spin splittings have had only one test against measurement (Sakano et al., arXiv:1205.3005)."}, "notes": ["The bands, and so the gap, were made self-consistent with spin–orbit coupling, with no atom moved.", "The crystal has an inversion, which with time reversal keeps every level twofold, so no band's spins are split.", "Coordinates of k are in the reciprocal axes of the conventional cell.", "The remaining notes are on the crystal's structure and ground state.", "In a crystal of molecules, the gap in r²SCAN+rVV10 was typically 35 to 45% narrower than by G₀W₀ in our tests."], "structure": {"cell": {"a": 8.391, "b": 8.63, "c": 10.336, "alpha": 114.26, "beta": 103.21, "gamma": 97.52}, "sites": [["N", "2i", 0.0334, 0.24, 0.3646], ["N", "2i", 0.2438, 0.4545, 0.312], ["H", "2i", 0.0374, 0.3326, 0.7641], ["H", "2i", 0.1255, 0.0994, 0.8162], ["H", "2i", 0.1675, 0.9202, 0.4543], ["H", "2i", 0.1902, 0.5107, 0.0616], ["H", "2i", 0.2777, 0.9781, 0.822], ["H", "2i", 0.2778, 0.1014, 0.7217], ["H", "2i", 0.2888, 0.5987, 0.866], ["H", "2i", 0.3238, 0.3683, 0.0621], ["H", "2i", 0.4098, 0.5901, 0.1028], ["H", "2i", 0.438, 0.1203, 0.3724], ["H", "2i", 0.4788, 0.7955, 0.8177], ["H", "2i", 0.4791, 0.196, 0.6388], ["Zn", "2i", 0.0717, 0.2203, 0.1739], ["C", "2i", 0.0389, 0.3075, 0.6526], ["C", "2i", 0.0763, 0.834, 0.4699], ["C", "2i", 0.0765, 0.8672, 0.6152], ["C", "2i", 0.1471, 0.3813, 0.484], ["C", "2i", 0.1573, 0.4203, 0.6325], ["C", "2i", 0.1967, 0.0203, 0.7507], ["C", "2i", 0.2583, 0.4961, 0.4561], ["C", "2i", 0.2818, 0.5699, 0.7523], ["C", "2i", 0.3154, 0.5043, 0.1167], ["C", "2i", 0.3372, 0.56, 0.2779], ["C", "2i", 0.375, 0.6471, 0.5765], ["C", "2i", 0.3868, 0.6798, 0.7258], ["C", "2i", 0.451, 0.7175, 0.3923], ["C", "2i", 0.4718, 0.7598, 0.5397], ["O", "2i", 0.0819, 0.7412, 0.9727], ["O", "2i", 0.1906, 0.9175, 0.2412], ["O", "2i", 0.1911, 0.0549, 0.0765], ["O", "2i", 0.3844, 0.8746, 0.0933], ["S", "2i", 0.2178, 0.8967, 0.1012]], "relaxed_in": "r²SCAN+rVV10", "starting_structure": "a measured one from the Crystallography Open Database"}, "values": {"r²SCAN_gap_without_the_coupling_eV": 2.79, "r²SCAN_gap_with_the_coupling_eV": 2.79, "valence_top_at": "zone-boundary point k = (0, 0.5, 0)", "conduction_bottom_at": "zone-boundary point k = (0.5, 0.5, −0.5)", "valence_spin_splitting_meV": 0, "valence_spin_splitting_coefficient_α_eV_Å": 0, "conduction_spin_splitting_meV": 0, "conduction_spin_splitting_coefficient_α_eV_Å": 0}, "ground_state": {"method": "r²SCAN+rVV10", "program": "dft", "energy_above_hull_meV_per_atom": 182, "magnetic_order": "none"}, "notes_on_the_results": {"notes": ["Without the coupling, neither edge is a threefold level that lies clear of the other bands, so no split-off energy is given.", "The remaining notes are on the crystal's structure and ground state.", "Its volume ends 7% smaller than in the measured structure from which it began. The calculation leaves out thermal and zero-point expansion."]}, "run_times": {"this_property": ["r²SCAN single point, 2 runs (68 atoms): 18 s (18 k-points) and 21 s (80 k-points) on 16 vCPUs.", "r²SCAN single point with band energies, 3 runs (68 atoms, 18 k-points): from 41 s (bands at 15 k-points) to 84 s (bands at 96 k-points) on 16 vCPUs (Intel Xeon), summing to 2.8 min.", "r²SCAN+SOC single point with band energies (68 atoms, 18 k-points, with a search for the band edges over many further k-points): 46 s on 16 vCPUs (Intel Xeon).", "Together these used 67 vCPU-minutes."]}}